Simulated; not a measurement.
{"material": "amorphous Nb₀.₈Al₀.₂O₂.₃ on GaN", "family": "amorphous insulators on GaN and silicon carbide", "design": {"channel": "GaN", "host": "Nb", "guest": "Al", "share": 0.2, "nitrogen": 0}, "what": "one cell of amorphous Nb₀.₈Al₀.₂O₂.₃", "formula": "Al6Nb24O69", "method": "Quenched from the melt with the learned potential PET-MAD, which also gave the vibrations, and relaxed with its cell in r²SCAN (our DFT code). The gap with vibrations is from one snapshot, so its difference from the gap at rest is noisy. A gap is at Γ. It passes over one filled level for every 20 anions, and up to as many empty ones that are spread over fewer than ten atoms. The number of empty levels that are passed over is 0 in r²SCAN, 0 in HSE06, and in dielectric-dependent PBE0 0 at rest and 1 in the snapshot. So those four gaps may not all end on the same level. With no empty level passed over in each, and the same filled ones, the gaps would be 3.66, 4.71, 5.50 and 4.92 eV. Our DFT code is version 0.2.0, and VASP is version 6.6.1, in our patched build r10. PET-MAD gives forces in two ways, as the gradient of its energy and by a quicker direct prediction, which needn't agree with it. This cell was quenched with the gradient, and the glasses in the method's own check against measurements with the direct forces. The optical permittivity is from r²SCAN in VASP.", "check_against_measurements": {"summary": "Barriers for holes were compared with 18 photoemission values from three groups, mostly of simple oxides on GaN. A change of insulator within one group's values was 0.63 eV off, against 1.03 eV for predicting no change, but among the metal oxides alone it was hardly better than predicting no change. Barriers for electrons failed the same check (1.6 eV off, no better than no change), and oxynitrides, the interface's own dipole and the other properties are unchecked.", "properties": {"barrier for holes": {"bar": "missed, with an error in a change of 0.63 eV, where 0.5 was allowed and predicting no change gives 1.03", "least_change_taken_as_resolved": "0.65 eV"}}, "failed": {"barrier for electrons": "an error in a change of 1.63 eV, against a bar of 0.50 and 1.60 for predicting no change"}}, "known_limit": "Against 12 measured cases on GaN and SiC, ten of this method's conduction edges were within about 0.8 eV, as often high as low. MgO's was about 3 eV too low, and that of an oxide of Al and Ti 1.5 eV too high. So a change in the barrier for electrons between insulators was no better than predicting none.", "caveats": ["By our own rule, a cell is partly crystallised if its cations' strongest Bragg peak is over half a perfect crystal's. Glassy ones have 0.15 to 0.4 of it, and some lie between.", "The hybrid's gaps of these glasses can miss those of real films by about 2 eV either way. Silica's is 9.9 eV against a measured 8.9 (Afanas'ev and Stesmans, 2000), and MgO's barriers on GaN are 2.3 eV for holes and 0.1 for electrons, against a measured 1.2 and 2.8 (Supardan and colleagues, 2019)."], "quench_ps": 14.4, "partly_crystallised": false, "density_g_cm3": 3.842, "optical_permittivity_zz": 3.966, "gap_ev": {"r2scan": 3.657, "hse06": 4.71, "dielectric_dependent_pbe0": 5.497, "dielectric_dependent_pbe0_with_vibrations": 5.082}, "cations": {"Al": {"anions_around": 4.167, "median_bond_angstrom": 1.764}, "Nb": {"anions_around": 5.292, "median_bond_angstrom": 1.937}}, "largest_force_left_ev_angstrom": 0.025, "structure_from_learned_potential": {"lattice_angstrom": [[11.565, 0.0, 0.0], [0.0, 11.565, 0.0], [0.0, 0.0, 11.565]], "sites_fractional": [["Al", 0.037, 0.5992, 0.363], ["Nb", 0.1866, 0.818, 0.2191], ["Al", 0.1426, 0.2629, 0.9727], ["Nb", 0.7388, 0.6698, 0.4938], ["Nb", 0.4144, 0.1087, 0.9721], ["O", 0.257, 0.4712, 0.6574], ["O", 0.4955, 0.6269, 0.0369], ["Nb", 0.6311, 0.2422, 0.614], ["O", 0.3641, 0.9543, 0.5747], ["O", 0.0438, 0.1557, 0.0197], ["O", 0.4765, 0.0276, 0.3467], ["O", 0.957, 0.168, 0.4128], ["O", 0.676, 0.5581, 0.4016], ["Nb", 0.2694, 0.8999, 0.8724], ["O", 0.1933, 0.9174, 0.7204], ["O", 0.4804, 0.2416, 0.8842], ["O", 0.4988, 0.5332, 0.2559], ["O", 0.6568, 0.3857, 0.2384], ["O", 0.6181, 0.6696, 0.6059], ["O", 0.9094, 0.9533, 0.5491], ["O", 0.6984, 0.0609, 0.4363], ["O", 0.6587, 0.3334, 0.4854], ["Al", 0.0682, 0.493, 0.8747], ["O", 0.3703, 0.0253, 0.8078], ["Nb", 0.2784, 0.5116, 0.4945], ["O", 0.5568, 0.0164, 0.932], ["Nb", 0.1857, 0.3235, 0.6757], ["Nb", 0.3973, 0.1641, 0.2872], ["O", 0.5108, 0.1365, 0.6169], ["O", 0.9907, 0.5195, 0.2377], ["O", 0.1191, 0.9524, 0.168], ["O", 0.2299, 0.3389, 0.494], ["O", 0.8848, 0.9583, 0.2948], ["O", 0.9051, 0.6413, 0.4485], ["O", 0.0295, 0.7859, 0.6383], ["Nb", 0.5772, 0.4217, 0.3641], ["Nb", 0.863, 0.0403, 0.4269], ["O", 0.5834, 0.3552, 0.715], ["O", 0.4802, 0.2742, 0.3596], ["O", 0.5067, 0.8064, 0.4294], ["Nb", 0.0565, 0.9638, 0.6455], ["O", 0.9506, 0.5172, 0.9686], ["O", 0.6406, 0.5274, 0.8472], ["O", 0.2857, 0.8672, 0.34], ["Nb", 0.609, 0.9325, 0.3753], ["Nb", 0.8155, 0.8927, 0.1468], ["Nb", 0.9859, 0.6369, 0.6164], ["O", 0.1214, 0.9144, 0.9333], ["Nb", 0.2018, 0.4106, 0.2038], ["O", 0.1192, 0.3456, 0.8399], ["O", 0.7768, 0.7521, 0.8374], ["Nb", 0.5857, 0.5262, 0.1219], ["O", 0.3021, 0.685, 0.5244], ["O", 0.2976, 0.5133, 0.1141], ["O", 0.4271, 0.4807, 0.4646], ["O", 0.9795, 0.0585, 0.7497], ["O", 0.121, 0.0529, 0.5325], ["Nb", 0.1228, 0.2161, 0.4365], ["Nb", 0.8932, 0.4874, 0.1123], ["O", 0.5679, 0.3952, 0.0284], ["O", 0.9131, 0.9909, 0.0471], ["O", 0.6597, 0.895, 0.2357], ["O", 0.8189, 0.6259, 0.6458], ["O", 0.3298, 0.7527, 0.8829], ["O", 0.0248, 0.5419, 0.7382], ["Al", 0.3789, 0.078, 0.6663], ["O", 0.2828, 0.1993, 0.6799], ["Nb", 0.3586, 0.8283, 0.4788], ["O", 0.3931, 0.487, 0.8779], ["O", 0.087, 0.7303, 0.3034], ["O", 0.7258, 0.8233, 0.4485], ["O", 0.8697, 0.3276, 0.1059], ["O", 0.3332, 0.9668, 0.0102], ["O", 0.7087, 0.8583, 0.0253], ["O", 0.2539, 0.1373, 0.3646], ["O", 0.1827, 0.5761, 0.9221], ["O", 0.7536, 0.1077, 0.1384], ["O", 0.8862, 0.7619, 0.1548], ["Nb", 0.5224, 0.3981, 0.8694], ["Al", 0.8338, 0.0997, 0.7691], ["Al", 0.064, 0.0037, 0.0368], ["O", 0.2585, 0.7353, 0.1054], ["O", 0.1001, 0.3073, 0.3098], ["O", 0.7729, 0.1824, 0.6576], ["O", 0.7465, 0.9782, 0.7807], ["O", 0.0922, 0.5686, 0.5074], ["O", 0.5625, 0.781, 0.8061], ["O", 0.4472, 0.1367, 0.1316], ["Nb", 0.653, 0.8975, 0.8807], ["Nb", 0.3213, 0.6145, 0.9871], ["O", 0.3075, 0.2978, 0.2094], ["Nb", 0.6747, 0.6622, 0.7652], ["O", 0.7489, 0.5629, 0.1182], ["Nb", 0.8605, 0.1687, 0.0498], ["O", 0.1141, 0.3768, 0.0699], ["O", 0.205, 0.5193, 0.3376], ["O", 0.2724, 0.1909, 0.9654], ["O", 0.0588, 0.2731, 0.5955], ["O", 0.8127, 0.1779, 0.8991]]}, "structure_after_r2scan": {"lattice_angstrom": [[11.963, 0.448, 0.382], [0.448, 10.838, -0.136], [0.382, -0.136, 11.684]], "sites_fractional": [["Al", 0.0445, 0.6173, 0.364], ["Nb", 0.1889, 0.8327, 0.2187], ["Al", 0.1394, 0.2669, 0.9733], ["Nb", 0.7445, 0.6479, 0.4935], ["Nb", 0.4019, 0.084, 0.9824], ["O", 0.2592, 0.4967, 0.65], ["O", 0.4882, 0.6188, 0.0387], ["Nb", 0.6371, 0.2097, 0.597], ["O", 0.3537, 0.965, 0.5709], ["O", 0.035, 0.1662, 0.0062], ["O", 0.4717, 0.0152, 0.37], ["O", 0.9589, 0.169, 0.425], ["O", 0.6936, 0.5392, 0.3924], ["Nb", 0.2671, 0.8857, 0.8579], ["O", 0.1896, 0.8942, 0.7124], ["O", 0.4714, 0.2173, 0.8886], ["O", 0.5112, 0.5589, 0.2623], ["O", 0.6466, 0.3756, 0.2274], ["O", 0.6244, 0.6442, 0.6053], ["O", 0.9358, 0.9354, 0.5283], ["O", 0.6865, 0.0692, 0.4548], ["O", 0.6305, 0.3344, 0.4936], ["Al", 0.0711, 0.509, 0.8795], ["O", 0.3611, 0.0168, 0.805], ["Nb", 0.2727, 0.529, 0.4884], ["O", 0.5472, 0.9918, 0.9388], ["Nb", 0.1791, 0.3506, 0.6743], ["Nb", 0.394, 0.1577, 0.2924], ["O", 0.5101, 0.1248, 0.6213], ["O", 0.9942, 0.5399, 0.238], ["O", 0.1183, 0.9755, 0.1669], ["O", 0.2169, 0.3569, 0.4942], ["O", 0.8604, 0.9765, 0.3015], ["O", 0.9115, 0.6317, 0.4571], ["O", 0.996, 0.7847, 0.6778], ["Nb", 0.571, 0.424, 0.3589], ["Nb", 0.8609, 0.0498, 0.4465], ["O", 0.6208, 0.3001, 0.7329], ["O", 0.4837, 0.2699, 0.3439], ["O", 0.5203, 0.797, 0.4345], ["Nb", 0.059, 0.9536, 0.6444], ["O", 0.9556, 0.5559, 0.9736], ["O", 0.6382, 0.509, 0.8417], ["O", 0.3023, 0.8802, 0.3113], ["Nb", 0.6176, 0.9297, 0.3866], ["Nb", 0.818, 0.8998, 0.1507], ["Nb", 0.9783, 0.6321, 0.6245], ["O", 0.1245, 0.9085, 0.932], ["Nb", 0.1883, 0.4101, 0.207], ["O", 0.1227, 0.3498, 0.845], ["O", 0.7752, 0.7305, 0.8395], ["Nb", 0.5887, 0.5246, 0.1189], ["O", 0.3008, 0.7097, 0.4942], ["O", 0.2983, 0.4941, 0.1104], ["O", 0.4177, 0.482, 0.4477], ["O", 0.9757, 0.0586, 0.7463], ["O", 0.1211, 0.0505, 0.5349], ["Nb", 0.1176, 0.2192, 0.4479], ["Nb", 0.8945, 0.5339, 0.1179], ["O", 0.5804, 0.376, 0.0248], ["O", 0.9167, 0.9986, 0.0573], ["O", 0.6654, 0.8983, 0.2404], ["O", 0.8187, 0.5998, 0.6441], ["O", 0.3368, 0.7321, 0.8679], ["O", 0.0396, 0.5258, 0.7334], ["Al", 0.3773, 0.0834, 0.6708], ["O", 0.2803, 0.2167, 0.6795], ["Nb", 0.3701, 0.8519, 0.453], ["O", 0.4047, 0.4707, 0.8763], ["O", 0.0846, 0.7609, 0.3116], ["O", 0.7287, 0.8161, 0.458], ["O", 0.8717, 0.3629, 0.098], ["O", 0.325, 0.9423, 0.0037], ["O", 0.73, 0.8753, 0.0261], ["O", 0.2559, 0.1385, 0.3817], ["O", 0.1873, 0.5751, 0.9235], ["O", 0.7497, 0.1371, 0.1262], ["O", 0.8831, 0.7468, 0.1549], ["Nb", 0.5338, 0.3659, 0.8756], ["Al", 0.8321, 0.1103, 0.761], ["Al", 0.0617, 0.0088, 0.0364], ["O", 0.2492, 0.7309, 0.1016], ["O", 0.0949, 0.3107, 0.3189], ["O", 0.7937, 0.1509, 0.6195], ["O", 0.7452, 0.9902, 0.7849], ["O", 0.099, 0.6046, 0.5118], ["O", 0.5741, 0.7826, 0.802], ["O", 0.4364, 0.1035, 0.1405], ["Nb", 0.6699, 0.8892, 0.8814], ["Nb", 0.3224, 0.5966, 0.9856], ["O", 0.2973, 0.2873, 0.2198], ["Nb", 0.676, 0.6431, 0.7618], ["O", 0.7351, 0.5813, 0.1173], ["Nb", 0.8571, 0.1942, 0.0398], ["O", 0.1086, 0.3862, 0.0765], ["O", 0.1935, 0.5339, 0.3326], ["O", 0.2674, 0.188, 0.9832], ["O", 0.058, 0.2895, 0.6039], ["O", 0.8155, 0.2012, 0.8894]]}, "run_times": ["r²SCAN and HSE06 on the channel's crystal in our DFT code (4 atoms): 11 s on 16 vCPUs (Intel Xeon).", "melt and quench of the insulator on the channel with PET-MAD, 10 runs (276 atoms): 910 to 1,704 s each on 16 vCPUs (AMD EPYC, Intel Xeon).", "r²SCAN relaxation of the stack in our DFT code, 10 runs (366 atoms): 404 to 1,589 s each on 16 vCPUs (AMD EPYC, Intel Xeon).", "melt, quench and vibrations of the glass with PET-MAD, on its energy's gradient, 6 runs (99 atoms): 1,696 to 2,313 s each on 4 vCPUs (Intel Xeon).", "r²SCAN relaxation of the glass in our DFT code, 6 runs (99 atoms): 144 to 1,518 s each on 16 vCPUs (AMD EPYC, Intel Xeon).", "levels of the glass in our DFT code, once with HSE06 and twice with dielectric-dependent PBE0, 6 runs (99 atoms): 218 to 485 s each on 16 vCPUs (AMD EPYC, Intel Xeon)."]}